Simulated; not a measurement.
{"formula": "Mn2FeSe4", "space_group": "C2/m", "property": "band gap", "method": {"name": "HSE06, without phonons or spin–orbit coupling", "program": "dft", "known_error": "In our tests HSE06 and r²SCAN disagreed on which magnets are half-metals, as on Co₂MnSi and Co₂FeSi, and we have no test of one spin's gap against measurement."}, "notes": ["HSE06 exaggerates a metal's splitting of the spins, and can make a half-metal of one that really has no such gap, or no moments.", "The calculation keeps the crystal's symmetry, so it could miss a gap that needs orbitals or charges to order, or atoms to pair.", "The remaining notes are on the crystal's structure and ground state.", "Without a U, r²SCAN can turn an insulating sulfide or selenide with moments into a metal, as r²SCAN did GaV₄S₈ in our tests, though most such metals had no gap in HSE06 either.", "r²SCAN can give a metal moments that are too large, or that the real one lacks, and can choose the wrong order."], "caution": "The crystal's structure or ground state is in some doubt; see the notes after the results.", "values": {"band_gap_eV": 0.0, "gap_of_one_spin_eV": 2.43}, "structure": {"cell": {"a": 13.262, "b": 3.683, "c": 6.431, "beta": 117.51}, "sites": [["Mn", "4i", 0.2625, 0, 0.2831], ["Fe", "2a", 0, 0, 0], ["Se", "4i", 0.1161, 0, 0.4424], ["Se", "4i", 0.3684, 0, 0.0273]], "relaxed_in": "r²SCAN", "starting_structure": "a calculated one from the Alexandria database"}, "ground_state": {"method": "r²SCAN", "program": "dft", "energy_above_hull_meV_per_atom": 36, "band_gap_eV": 0.0, "magnetic_order": "ferrimagnetic"}, "notes_on_the_results": {"notes": ["It is a half-metal in HSE06: the minority spin has a gap of 2.43 eV, with the Fermi level about 0.5 eV above the gap's lower edge.", "In r²SCAN it is a half-metal too.", "The remaining notes are on the crystal's structure and ground state.", "The crystal lies 36 meV per atom above another structure of this formula, one from our own calculations in space group Fd-3m."]}, "run_times": {"this_property": ["HSE06 single point with band energies, 2 runs (7 atoms, 135 k-points, bands at 10 k-points, spin-polarised): 57 s to 1.9 min each on 16 vCPUs.", "PBEsol+U single point, 6 runs (7 atoms, 30 k-points, spin-polarised): 7 to 10 s each on 4 vCPUs (AMD EPYC), summing to 49 s.", "PBEsol+U search for the lowest filling of the orbitals (7 atoms, 30 k-points, spin-polarised, light settings): 9 s on 4 vCPUs (AMD EPYC).", "Together these used 49 vCPU-minutes."]}}